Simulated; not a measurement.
{"formula": "P", "space_group": "Pm", "property": "relaxed structure and formation energy", "method": {"name": "r²SCAN+rVV10", "program": "dft", "known_error": "On layered crystals in our tests, it missed measured formation enthalpies by 0.08 eV per atom and volumes by 1.9% on average. Its competing phases and elements may have used any of our builds. Put on one zero, their energies agreed within 0.13 meV per atom in nine of ten, but about one magnetic run in fifty ended in another state."}, "notes": ["A learned potential took the relaxation's first steps, and DFT finished it. No distortion of lower symmetry was looked for, except any that an order of spins or orbitals brings, so the crystal may be unstable against one.", "The hull is built from a list of measured and predicted phases of these elements, in the same method. Most of those were relaxed by a learned potential and then loosely by DFT, which in a few left the potential's cell as it was.", "A label such as P1 counts that element's sites, in the structure's order.", "The gap in r²SCAN+rVV10 is typically 20 to 30% too narrow, by our tests."], "caution": "Some of these results are doubtful; see the notes after them.", "values": {"formation_energy_eV_per_atom": 0.093, "energy_above_hull_meV_per_atom": 98, "cohesive_energy_eV_per_atom": 3.45, "band_gap_eV": 1.22, "gap_is_direct": false, "least_direct_gap_eV": 1.68, "density_g_per_cm3": 2.08, "volume_Å3_per_atom": 24.69, "magnetic_order": "none", "dimensions_of_bonding": 2, "is_polar": true, "nearest_neighbours_Å": {"P–P": 2.2}, "neighbours": {"P1": "3 P at 2.23 Å", "P2": "3 P (2 at 2.20 and 1 at 2.23 Å)", "P3": "3 P (1 at 2.20 and 2 at 2.23 Å)", "P4": "3 P (1 at 2.21, 1 at 2.23 and 1 at 2.25 Å)", "P5": "3 P (1 at 2.20, 1 at 2.21 and 1 at 2.23 Å)", "P6": "3 P (1 at 2.20, 1 at 2.23 and 1 at 2.29 Å)"}}, "measured": ["Measured on P (black phosphorus): band gap 0.3 eV (layered).", "Measured on P (orthorhombic layered black phosphorus, Cmce): band gap 0.3 eV (electrical measurements).", "Measured on P (black, Cmce): band gap 0.34 eV (298 K, thermal gap).", "Measured on P (black phosphorus, Cmce): band gap 0.3 eV (direct).", "Measured on P (black phosphorus): band gap 0.3 eV (multilayer).", "Measured on P (black phosphorus (orthorhombic), Cmce): band gap 0.33 eV (4.4 K, scanning tunneling spectroscopy).", "Measured on P (phase not stated): cohesive energy 315 kJ/mol (heat of atomization).", "Measured on P (phase not stated): cohesive energy 316.5 kJ/mol, or 3.28 eV per atom (sublimation enthalpy at 298 K).", "Measured on P (phase not stated): cohesive energy 331 kJ/mol (atomization enthalpy at 0 K).", "Measured on P (white, I-43m): density 1.81 g/cm³.", "Measured on P (yellow, I-43m): density 1800 kg/m³.", "Measured on P (P4 molecular solid): density 1.82 g/cm³ (298 K).", "Measured on P (red): formation enthalpy -18.4 kJ/mol (298 K).", "Measured on P (red): formation enthalpy -17.6 kJ/mol (298.15 K).", "Measured on P (red): formation enthalpy -18.4 kJ/mol (298 K, relative to white phosphorus).", "Measured on P (Cmce): volume 19.03 Å³/atom (293 K, diffraction)."], "structure": {"cell": {"a": 5.585, "b": 7.289, "c": 6.255, "beta": 104.17}, "sites": [["P", "1a", 0, 0, 0], ["P", "1a", 0.3861, 0, 0.208], ["P", "2c", 0.0705, 0.2347, 0.7938], ["P", "2c", 0.4468, 0.1546, 0.7661], ["P", "2c", 0.4698, 0.2365, 0.4317], ["P", "2c", 0.8625, 0.1571, 0.4599]], "relaxed_in": "r²SCAN+rVV10", "before_relaxation": {"source": "a calculated one from the Alexandria database", "space_group": "Pm", "cell": {"a": 5.621, "b": 7.717, "c": 6.338, "beta": 104.36}, "sites": [["P", "1a", 0, 0, 0], ["P", "1a", 0.3883, 0, 0.2082], ["P", "2c", 0.0688, 0.2227, 0.7948], ["P", "2c", 0.4441, 0.1461, 0.7653], ["P", "2c", 0.4668, 0.2243, 0.4336], ["P", "2c", 0.8593, 0.1485, 0.4633]]}}, "notes_on_the_results": {"notes": ["In a separate calculation of its elastic constants at 0 K, a strain lowered the structure's energy, so it came out mechanically unstable. These values are for it undistorted.", "The strongest bonds, judged by their lengths, form layers, and the shortest contact between those is P–P at 3.84 Å.", "The formation energy is relative to black P (measured enthalpies usually start from red P or else from white P, which lies higher).", "The crystal lies 98 meV per atom above another structure of this formula, in space group P2/c. That structure has a formation energy of −0.005 eV per atom and 22.1 Å³ per atom, and is listed with 84 atoms in its primitive cell. On its own mesh of k-points, that structure's gap is 1.6 eV in r²SCAN+rVV10. The Materials Project or the COD lists a sample in that space group.", "No moments survive from a start with parallel spins.", "The band gap is indirect, from the zone-boundary point k = (0, 0.5, 0) to a point near k = (0.42, 0.04, −0.38). The least direct gap lies at a point near k = (0.3, 0.46, −0.12). Here k is in the reciprocal axes of the conventional cell."]}, "run_times": {"relaxation_and_ground_state": ["The learned potential PET-MAD, first guess at the structure, which DFT may not use (10 atoms): 16 s on 4 vCPUs (Intel Xeon).", "r²SCAN+rVV10 single point (10 atoms, 40 k-points, spin-polarised): 18 s on 4 vCPUs (AMD EPYC).", "r²SCAN+rVV10 relaxation, 2 runs (10 atoms): 6 s (160 k-points, 2 steps) and 11 s (40 k-points, 10 steps) on 16 vCPUs (AMD EPYC).", "r²SCAN+rVV10 single point with band energies (10 atoms, 40 k-points, bands at 95 k-points): 8 s on 16 vCPUs (AMD EPYC).", "r²SCAN+rVV10 single point with band energies, 2 runs (10 atoms, 40 k-points): 10 s (bands at 15 k-points) and 16 s (bands at 45 k-points) on 4 vCPUs (AMD EPYC).", "Together these used 11 vCPU-minutes."]}}